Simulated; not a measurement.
{"material": "Ni(001) on PdCoO₂(01−11) (delafossite structure)", "family": "metal films on metallic oxides", "design": {"metal": "Ni(001)", "substrate": "PdCoO2(01-11)"}, "interface": "Ni(001) on PdCoO₂(01−11) (delafossite structure)", "metal_structure": "fcc", "model": "A clean film on a clean face, at 0 K. It is strained to a common cell with at least six of its atoms to a layer, and never to a smaller one or a multiple of that, even where the two lattices match, so it usually meets the face at many different sites. The work of adhesion is the work to part them, or twice the metal's surface energy if that is less. The contact angle follows from it by the Young–Dupré equation.", "method": "r²SCAN+rVV10 with PAW at 450 eV, in the DFT code. The learned potential PET-MAD searched for the face's reconstruction and the film's placing, and DFT relaxed the lowest that it found, with the ceramic's lower half held and the film's outer layers rigid. There is no dipole correction. Each material's crystal and surface energy, and an insulator's band edges, were calculated once beforehand, and aren't among this design's timed runs.", "check_against_measurements": {"summary": "No measurement of wetting was found for these crystals, so the values are unchecked. On insulating oxides and halides, the same method's changes were 0.73 J/m² off, against 0.84 for predicting none.", "properties": {}}, "warnings": ["The pair was screened for reactions by a potential with no spin, which can miss this metal's."], "caution": "Some of these results are doubtful; see the notes after them.", "work_of_adhesion_J_per_m2": 2.95, "work_to_part_J_per_m2": 2.95, "work_to_part_before_sides_relax_J_per_m2": 3.6, "work_to_part_by_PET_MAD_J_per_m2": 2.34, "contact_angle_degrees": 89, "metal_surface_energy_J_per_m2": 2.91, "ceramic_surface_energy_mean_of_both_faces_J_per_m2": 2.19, "first_layer_above_highest_ceramic_atom_angstrom": 1.26, "first_layer_to_nearest_ceramic_atom": {"Ni–Co": {"least_angstrom": 2.42, "mean_angstrom": 3.11}, "Ni–O": {"least_angstrom": 1.78, "mean_angstrom": 2.38}, "Ni–Pd": {"least_angstrom": 2.39, "mean_angstrom": 2.91}}, "in_the_top_angstrom_of_a_cell_of_the_bare_face": "3 O, 1 Pd and 1 Co", "area_angstrom2": 100.7, "film_principal_strains": [0.0479, -0.0007], "angle_as_laid_between_film_shortest_in_plane_bond_and_face_shortest_repeat_degrees": 27.0, "k_mesh": [5, 2, 1], "crystals": ["PdCoO₂ is indexed in R-3m, with a = 2.814 Å, c = 17.721 Å, as DFT relaxed it. It started from the Materials Project's entry mp-18919, which PET-MAD relaxed first."], "structure_relaxed_by_PET_MAD": {"cell_angstrom": [[0.441, -5.61, 0.0], [17.722, 2.805, 0.0], [0.0, 0.0, 26.391]], "elements": ["Co", "Co", "O", "O", "Pd", "Pd", "O", "O", "Co", "Co", "O", "O", "Pd", "Pd", "O", "O", "Co", "Co", "O", "O", "Pd", "Pd", "O", "O", "Co", "Co", "O", "O", "Pd", "Pd", "O", "O", "Co", "Co", "O", "O", "Pd", "Pd", "O", "O", "Co", "Co", "O", "O", "Pd", "Pd", "O", "O", "Co", "Co", "O", "O", "Pd", "Pd", "O", "O", "Co", "Co", "O", "O", "Pd", "Pd", "O", "O", "Co", "Co", "O", "O", "Pd", "Pd", "O", "O", "Co", "Co", "O", "O", "Pd", "Pd", "O", "O", "Co", "Co", "O", "O", "Pd", "Pd", "O", "O", "Ni", "Ni", "Ni", "Ni", "Ni", "Ni", "Ni", "Ni", "Ni", "Ni", "Ni", "Ni", "Ni", "Ni", "Ni", "Ni", "Ni", "Ni", "Ni", "Ni", "Ni", "Ni", "Ni", "Ni", "Ni", "Ni", "Ni", "Ni", "Ni", "Ni", "Ni", "Ni", "Ni", "Ni", "Ni", "Ni", "Ni", "Ni", "Ni", "Ni", "Ni", "Ni", "Ni", "Ni", "Ni", "Ni", "Ni", "Ni", "Ni", "Ni", "Ni", "Ni", "Ni", "Ni", "Ni", "Ni", "Ni", "Ni", "Ni", "Ni", "Ni", "Ni", "Ni", "Ni"], "positions_angstrom": [[10.095, -3.438, 6.408], [9.874, -0.633, 6.408], [14.155, 1.113, 6.125], [14.376, -1.692, 6.125], [12.182, 0.959, 6.102], [12.403, -1.846, 6.102], [10.279, 0.81, 5.5], [10.499, -1.995, 5.5], [15.427, -3.02, 6.813], [15.206, -0.215, 6.813], [2.64, -4.026, 6.949], [2.419, -1.221, 6.949], [0.71, -4.178, 7.269], [0.489, -1.373, 7.269], [16.212, 1.275, 7.46], [16.433, -1.53, 7.46], [3.272, 0.257, 7.627], [3.492, -2.548, 7.627], [8.735, -3.546, 7.639], [8.515, -0.741, 7.639], [6.742, -3.703, 8.017], [6.521, -0.898, 8.017], [4.74, -3.861, 8.253], [4.52, -1.056, 8.253], [9.407, 0.741, 8.374], [9.628, -2.064, 8.374], [14.743, -3.074, 8.519], [14.523, -0.269, 8.519], [12.751, -3.23, 8.736], [12.531, -0.425, 8.736], [10.791, -3.384, 9.066], [10.571, -0.579, 9.066], [15.473, 1.217, 9.197], [15.693, -1.588, 9.197], [2.63, 0.207, 9.355], [2.851, -2.598, 9.355], [0.662, 0.052, 9.616], [0.883, -2.753, 9.616], [16.857, -2.908, 9.886], [16.636, -0.103, 9.886], [4.02, -3.917, 10.017], [3.799, -1.112, 10.017], [8.685, 0.683, 10.148], [8.906, -2.122, 10.148], [6.713, 0.534, 10.482], [6.932, -2.272, 10.488], [4.744, 0.379, 10.749], [4.956, -2.424, 10.766], [10.051, -3.442, 10.849], [9.835, -0.633, 10.846], [14.691, 1.135, 10.904], [14.909, -1.666, 10.903], [12.718, 0.993, 11.195], [12.936, -1.804, 11.195], [10.764, 0.852, 11.546], [10.978, -1.956, 11.548], [16.074, -2.994, 11.562], [15.856, -0.186, 11.563], [3.321, -3.955, 11.787], [3.105, -1.152, 11.792], [1.313, -4.15, 11.901], [1.095, -1.351, 11.908], [16.816, 1.3, 12.194], [17.031, -1.517, 12.188], [4.045, 0.336, 12.562], [4.253, -2.451, 12.581], [9.314, -3.501, 12.632], [9.109, -0.683, 12.614], [7.358, -3.627, 12.995], [7.163, -0.824, 12.967], [5.403, -3.761, 13.3], [5.229, -0.969, 13.341], [10.01, 0.793, 13.357], [10.239, -2.018, 13.334], [15.289, -3.079, 13.275], [15.079, -0.282, 13.275], [13.33, -3.165, 13.604], [13.132, -0.364, 13.665], [11.348, -3.334, 14.053], [11.154, -0.532, 14.0], [15.998, 1.2, 13.928], [16.253, -1.61, 13.916], [3.142, 0.213, 14.107], [3.443, -2.634, 14.3], [1.236, 0.029, 14.121], [1.44, -2.807, 14.166], [17.398, -2.976, 14.586], [17.199, -0.118, 14.388], [14.236, -7.392, 15.797], [15.097, -5.089, 15.87], [16.068, -2.826, 15.965], [17.445, -6.119, 16.112], [18.46, -3.831, 16.104], [19.433, -1.502, 16.168], [20.998, -4.812, 15.944], [21.814, -2.579, 15.797], [23.267, -6.119, 15.199], [23.985, -3.685, 15.272], [25.064, -1.456, 15.568], [26.305, -4.748, 15.5], [27.25, -2.491, 15.681], [28.175, -0.233, 15.666], [29.591, -3.517, 15.793], [12.875, -4.073, 15.882], [12.106, -2.368, 17.459], [13.491, -5.722, 17.51], [14.439, -3.413, 17.521], [15.783, -6.752, 17.555], [16.742, -4.457, 17.591], [17.73, -2.174, 17.62], [19.195, -5.459, 17.589], [20.197, -3.235, 17.553], [21.213, -0.924, 17.493], [22.605, -4.251, 17.43], [23.44, -1.985, 17.378], [24.743, -5.36, 17.307], [25.603, -3.112, 17.332], [26.57, -0.796, 17.379], [27.918, -4.148, 17.399], [28.874, -1.847, 17.457], [14.238, -7.355, 19.158], [15.18, -5.076, 19.158], [16.122, -2.797, 19.158], [17.506, -6.128, 19.158], [18.448, -3.849, 19.158], [19.39, -1.57, 19.158], [20.773, -4.901, 19.158], [21.716, -2.622, 19.158], [23.099, -5.953, 19.158], [24.041, -3.674, 19.158], [24.983, -1.395, 19.158], [26.367, -4.726, 19.158], [27.309, -2.446, 19.158], [28.251, -0.167, 19.158], [29.635, -3.498, 19.158], [12.854, -4.024, 19.158], [12.162, -2.359, 20.891], [13.546, -5.69, 20.891], [14.488, -3.411, 20.891], [15.872, -6.742, 20.891], [16.814, -4.463, 20.891], [17.756, -2.184, 20.891], [19.139, -5.515, 20.891], [20.082, -3.236, 20.891], [21.024, -0.956, 20.891], [22.407, -4.287, 20.891], [23.349, -2.008, 20.891], [24.733, -5.339, 20.891], [25.675, -3.06, 20.891], [26.617, -0.781, 20.891], [28.001, -4.112, 20.891], [28.943, -1.833, 20.891]]}, "structure_relaxed_by_DFT": {"cell_angstrom": [[0.441, -5.61, 0.0], [17.722, 2.805, 0.0], [0.0, 0.0, 26.391]], "elements": ["Co", "Co", "O", "O", "Pd", "Pd", "O", "O", "Co", "Co", "O", "O", "Pd", "Pd", "O", "O", "Co", "Co", "O", "O", "Pd", "Pd", "O", "O", "Co", "Co", "O", "O", "Pd", "Pd", "O", "O", "Co", "Co", "O", "O", "Pd", "Pd", "O", "O", "Co", "Co", "O", "O", "Pd", "Pd", "O", "O", "Co", "Co", "O", "O", "Pd", "Pd", "O", "O", "Co", "Co", "O", "O", "Pd", "Pd", "O", "O", "Co", "Co", "O", "O", "Pd", "Pd", "O", "O", "Co", "Co", "O", "O", "Pd", "Pd", "O", "O", "Co", "Co", "O", "O", "Pd", "Pd", "O", "O", "Ni", "Ni", "Ni", "Ni", "Ni", "Ni", "Ni", "Ni", "Ni", "Ni", "Ni", "Ni", "Ni", "Ni", "Ni", "Ni", "Ni", "Ni", "Ni", "Ni", "Ni", "Ni", "Ni", "Ni", "Ni", "Ni", "Ni", "Ni", "Ni", "Ni", "Ni", "Ni", "Ni", "Ni", "Ni", "Ni", "Ni", "Ni", "Ni", "Ni", "Ni", "Ni", "Ni", "Ni", "Ni", "Ni", "Ni", "Ni", "Ni", "Ni", "Ni", "Ni", "Ni", "Ni", "Ni", "Ni", "Ni", "Ni", "Ni", "Ni", "Ni", "Ni", "Ni", "Ni"], "positions_angstrom": [[10.095, -3.438, 6.408], [9.874, -0.633, 6.408], [14.155, 1.113, 6.125], [14.376, -1.692, 6.125], [12.182, 0.959, 6.102], [12.403, -1.846, 6.102], [10.279, 0.81, 5.5], [10.499, -1.995, 5.5], [15.427, -3.02, 6.813], [15.206, -0.215, 6.813], [2.64, -4.026, 6.949], [2.419, -1.221, 6.949], [0.71, -4.178, 7.269], [0.489, -1.373, 7.269], [16.212, 1.275, 7.46], [16.433, -1.53, 7.46], [3.272, 0.257, 7.627], [3.492, -2.548, 7.627], [8.735, -3.546, 7.639], [8.515, -0.741, 7.639], [6.742, -3.703, 8.017], [6.521, -0.898, 8.017], [4.74, -3.861, 8.253], [4.52, -1.056, 8.253], [9.407, 0.741, 8.374], [9.628, -2.064, 8.374], [14.743, -3.074, 8.519], [14.523, -0.269, 8.519], [12.751, -3.23, 8.736], [12.531, -0.425, 8.736], [10.791, -3.384, 9.066], [10.571, -0.579, 9.066], [15.473, 1.217, 9.197], [15.693, -1.588, 9.197], [2.63, 0.207, 9.355], [2.851, -2.598, 9.355], [0.662, 0.052, 9.616], [0.883, -2.753, 9.616], [16.857, -2.908, 9.886], [16.636, -0.103, 9.886], [4.02, -3.917, 10.017], [3.799, -1.112, 10.017], [8.685, 0.683, 10.148], [8.906, -2.122, 10.148], [6.716, 0.532, 10.451], [6.933, -2.271, 10.456], [4.754, 0.378, 10.733], [4.966, -2.425, 10.746], [10.053, -3.44, 10.845], [9.834, -0.632, 10.844], [14.681, 1.14, 10.897], [14.901, -1.663, 10.896], [12.708, 0.995, 11.18], [12.928, -1.802, 11.177], [10.763, 0.853, 11.533], [10.981, -1.955, 11.529], [16.068, -2.989, 11.552], [15.848, -0.182, 11.551], [3.32, -3.959, 11.779], [3.101, -1.154, 11.785], [1.314, -4.151, 11.886], [1.091, -1.35, 11.893], [16.811, 1.304, 12.168], [17.036, -1.511, 12.163], [4.048, 0.336, 12.551], [4.256, -2.454, 12.57], [9.309, -3.488, 12.611], [9.098, -0.675, 12.603], [7.35, -3.628, 12.944], [7.145, -0.832, 12.933], [5.406, -3.769, 13.29], [5.216, -0.973, 13.342], [9.993, 0.808, 13.344], [10.22, -2.0, 13.324], [15.277, -3.064, 13.248], [15.061, -0.264, 13.252], [13.312, -3.156, 13.566], [13.111, -0.362, 13.626], [11.35, -3.317, 14.032], [11.147, -0.52, 13.991], [15.99, 1.217, 13.896], [16.227, -1.586, 13.887], [3.155, 0.241, 14.104], [3.416, -2.608, 14.248], [1.233, 0.043, 14.084], [1.434, -2.805, 14.113], [17.394, -2.954, 14.525], [17.194, -0.098, 14.369], [14.271, -7.389, 15.783], [15.131, -5.094, 15.875], [16.099, -2.816, 15.964], [17.486, -6.111, 16.112], [18.501, -3.86, 16.07], [19.432, -1.511, 16.145], [20.933, -4.856, 15.952], [21.733, -2.606, 15.835], [23.201, -6.112, 15.244], [23.982, -3.687, 15.317], [25.113, -1.465, 15.611], [26.349, -4.75, 15.567], [27.304, -2.51, 15.767], [28.206, -0.239, 15.691], [29.616, -3.519, 15.805], [12.903, -4.086, 15.853], [12.15, -2.389, 17.46], [13.513, -5.726, 17.514], [14.45, -3.42, 17.514], [15.805, -6.761, 17.566], [16.754, -4.453, 17.589], [17.75, -2.201, 17.621], [19.198, -5.487, 17.614], [20.174, -3.238, 17.586], [21.202, -0.951, 17.514], [22.572, -4.272, 17.447], [23.442, -2.007, 17.378], [24.734, -5.364, 17.312], [25.628, -3.106, 17.352], [26.588, -0.804, 17.409], [27.965, -4.158, 17.437], [28.914, -1.845, 17.473], [14.251, -7.366, 19.204], [15.193, -5.087, 19.204], [16.135, -2.808, 19.204], [17.518, -6.139, 19.204], [18.461, -3.86, 19.204], [19.403, -1.581, 19.204], [20.786, -4.912, 19.204], [21.728, -2.633, 19.204], [23.112, -5.964, 19.204], [24.054, -3.684, 19.204], [24.996, -1.405, 19.204], [26.38, -4.736, 19.204], [27.322, -2.457, 19.204], [28.264, -0.178, 19.204], [29.648, -3.509, 19.204], [12.867, -4.035, 19.204], [12.176, -2.37, 20.937], [13.559, -5.701, 20.937], [14.501, -3.422, 20.937], [15.885, -6.753, 20.937], [16.827, -4.474, 20.937], [17.769, -2.194, 20.937], [19.152, -5.525, 20.937], [20.095, -3.246, 20.937], [21.037, -0.967, 20.937], [22.42, -4.298, 20.937], [23.362, -2.019, 20.937], [24.746, -5.35, 20.937], [25.688, -3.071, 20.937], [26.63, -0.792, 20.937], [28.014, -4.123, 20.937], [28.956, -1.844, 20.937]]}, "notes_on_the_results": {"known_limit": "There is no Hubbard U, and no spin unless the metal is a magnet, so the oxide's metal ions at the cut face may be poorly described. "}, "run_times": ["search of a film's placings with PET-MAD (152 atoms): 215 s on 16 vCPUs (AMD EPYC).", "r²SCAN+rVV10 relaxation of a slab (152 atoms): 2,175 s on 60 vCPUs (AMD EPYC).", "r²SCAN+rVV10 relaxation of a slab, 4 runs (64 to 88 atoms): 96 to 3,555 s each on 16 vCPUs (AMD EPYC, Intel Xeon)."]}